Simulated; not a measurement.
{"step": "Hacac* → acac* + H*", "abbreviations": {"Hacac": "acetylacetone (enol), C5H8O2", "acac": "acetylacetonate, C5H7O2"}, "face": "Rh(111)", "about": "Part of a network of reactions for the thermal atomic layer deposition of Rh on itself. The slab was cut from the crystal at rev-vdW-DF2's lattice (a = 3.811 Å), and is 6.6 Å thick, with its lowest 50% of atoms held. In rev-vdW-DF2's tests of this slab with Cl, CO and an adatom, a finer k-mesh than the energies' moved an energy of adsorption by up to 0.01 eV (0.6%), a wider cell (where the site was the same) by 0.04 eV (2.1%), and more held layers by 0.06 eV (3.0%), where the percentages are of those energies' mean size. The clean slab has no moment in rev-vdW-DF2, but r²SCAN+rVV10 has a magnetic state that is 3 meV an atom lower, which isn't used.", "method": "Plane-wave PAW DFT in our DFT code. rev-vdW-DF2 made the structures and vibrations, from starts that learned potentials proposed, and r²SCAN+rVV10, optB88-vdW and RPBE are single points on those structures. optB88-vdW is close kin to rev-vdW-DF2, so their agreement shows little, and RPBE has no dispersion, so it binds large fragments too weakly. A star marks what is adsorbed. Each fragment is alone in its cell on a clean face, where a film that grows is crowded and rough. Energies are electronic, with no zero-point energy unless they say so. The slab is Rh64, with its lowest 32 atoms held, in a cell of 1.01 nm² by 25 Å, with a dipole correction. Its k-mesh is 2×2 shifted for structures and 3×3 shifted for energies, which are extrapolated from a Gaussian smearing of 0.2 eV. Each energy had a search for lower electronic states. rev-vdW-DF2's also tested for a magnet, and the other methods have spin only where it found one. Wavenumbers are with the slab held still, so by the reduced mass the stretch of a bond to one of its atoms is too low, by up to about half where that atom is much the lighter. Reactants and products are each at their lowest found, and apart, from runs that aren't among those timed here. Free molecules and solids were relaxed in rev-vdW-DF2 too, in cells and meshes of their own, and each method has one cutoff for them and the slab. Atoms count as bonded within 1.22 times the sum of their covalent radii plus 0.1 Å, and hollows of different stacking aren't told apart.", "search": "The learned potential PET-MAD began 18 scans and 40 guesses with the bonds half made, and refined the lowest, which it also tried at 24 other places. Another learned potential climbed from 32 copies of the lowest tops. DFT tried 4 of the lowest paths, and a lower one may exist. Moves between sites and conformers are taken to be faster than the step. One calculator jumped between all these structures, which is the likely cause of any warning on its trajectory's energy.", "known_errors": ["Against 15 barriers of small molecules on Ru, Rh, Ir and NiAl, derived from measurements (three are those of functionals that match molecular beams, one of them RPBE), the mean absolute error was 0.41 eV (46% of the mean size) in rev-vdW-DF2, 0.50 (55%) in r²SCAN+rVV10, 0.35 (39%) in optB88-vdW and 0.16 (18%) in RPBE. On average rev-vdW-DF2 put the 7 from the gas 0.56 eV (77%) too low, the 5 splittings on the surface 0.29 eV (31%) too low and the 3 recombinations 0.28 eV (22%) too high. In rev-vdW-DF2, 29 differences between them of over 0.2 eV (0.87 on average) were 58% off, and 86% had the right sign. So rev-vdW-DF2 missed our pass mark (0.2 eV and 25%, with differences under 50% off and 85% right in sign). RPBE met it. Trends between faces are barely tested. No measured case had a halogen, a precursor or a large ligand, or was on Mo or a silicide.", "A random 162 steps were searched again on PET-MAD alone, about three times as hard and from another seed. In rev-vdW-DF2 its top was over 0.1 eV lower (about 14% of a typical barrier) in 24, and that much higher in 11. Only 10 of the lower ones were converged saddles that lead to the products, and those were at most 0.5 eV lower.", "As a test of the program alone, VASP made r²SCAN+rVV10 single points on the same structures for 1099 steps of smaller fragments without spin. Its barriers differed from our DFT code's by a mean 0.004 eV (0.6% of their mean size), and by at most 0.03."], "outcome": "The top is a saddle that was converged on DFT's forces, with a negative curvature along its mode. DFT relaxations from its two sides gave the structures before and after it. Those could stop at 0.05 eV/Å, so either may be a shelf and no true minimum.", "top_above_the_reactants_eV": {"rev-vdW-DF2": 0.77, "r²SCAN+rVV10": 0.82, "optB88-vdW": 0.82, "RPBE": 0.84, "range": "0.07 eV, 9% of their mean size (0.05 eV without RPBE)"}, "top_above_the_free_molecule_eV": {"rev-vdW-DF2": -0.81, "r²SCAN+rVV10": -1.25, "optB88-vdW": -0.75, "RPBE": 1.17, "range": "2.42 eV, 243% of their mean size (0.50 eV without RPBE)", "signs": "differ, but only by RPBE's"}, "reaction_energy_eV": {"rev-vdW-DF2": -0.11, "r²SCAN+rVV10": -0.18, "optB88-vdW": -0.11, "RPBE": -0.06, "range": "0.12 eV, 104% of their mean size (0.07 eV without RPBE)", "signs": "agree"}, "rates": {"about": "By transition-state theory, at kT/h over the highest in free energy of the top and the two sides, with no tunnelling, diffusion or count of equivalent paths. Where two fragments meet, a constant is per site, and is to be multiplied by both coverages. The adsorbate's atoms vibrate harmonically on a rigid slab, with imaginary modes and those under 50 cm⁻¹ raised to that, which understates the entropy of what is loosely bound.", "°C": [200, 300, 400], "forward": {"rev-vdW-DF2_zero_point_change_to_the_top_eV": -0.19, "rev-vdW-DF2_prefactor_over_the_top_at_300_°C_per_s": "6.7e+12", "log10_rate_constant_per_s": {"rev-vdW-DF2": [6.5, 7.7, 8.5], "r²SCAN+rVV10": [6.0, 7.3, 8.2], "optB88-vdW": [6.0, 7.3, 8.1], "RPBE": [5.8, 7.1, 8.0], "range": [0.7, 0.6, 0.5], "range_without_RPBE": [0.5, 0.4, 0.4]}}, "backward": {"rev-vdW-DF2_zero_point_change_to_the_top_eV": -0.04, "rev-vdW-DF2_prefactor_over_the_top_at_300_°C_per_s": "5.2e+12", "log10_rate_constant_per_s": {"rev-vdW-DF2": [3.7, 5.3, 6.4], "r²SCAN+rVV10": [2.5, 4.3, 5.6], "optB88-vdW": [3.2, 4.9, 6.1], "RPBE": [3.4, 5.1, 6.3], "range": [1.2, 1.0, 0.8], "range_without_RPBE": [1.2, 1.0, 0.8]}}, "from_the_gas": {"about": "Of an ideal gas that is trapped at every collision, and then either leaves or takes this step, on 15 sites a nm².", "collisions_per_site_and_s_at_10_Pa": [8100.0, 7300.0, 6800.0], "log10_chance_per_collision": {"rev-vdW-DF2": [0.0, 0.0, -0.1], "r²SCAN+rVV10": [0.0, 0.0, 0.0], "optB88-vdW": [0.0, 0.0, -0.2], "RPBE": [-17.6, -15.6, -14.2], "range": [17.6, 15.6, 14.2], "range_without_RPBE": [0.0, 0.0, 0.2]}}}, "in_rev-vdW-DF2": {"apart": {"Hacac*": "C to 1 Rh (×3); O to 1 Rh (×2)", "acac*": "C to 1 Rh (×3); O to 2 Rh; O to 1 Rh", "H*": "H to 3 Rh"}, "along_the_path": {"before": {"eV_against_the_top_on_the_structures_mesh": -0.44, "parting_O14–H15_Å": 0.99, "bonded": "C to 1 Rh (×3); O to 2 Rh; O to 1 Rh"}, "top": {"eV_against_the_top_on_the_structures_mesh": 0.0, "parting_O14–H15_Å": 1.39, "bonded": "C to 1 Rh (×3); O to 2 Rh; O to 1 Rh; H to 1 Rh"}, "after": {"eV_against_the_top_on_the_structures_mesh": -0.8, "parting_O14–H15_Å": 3.43, "bonded": "C to 1 Rh (×3); O to 2 Rh; O to 1 Rh; H to 3 Rh"}}, "at_the_top": {"bonds_to_the_slab_Å": {"C5–Rh(s)": [2.11], "O6–Rh(s)": [2.11, 2.18], "C7–Rh(s)": [2.19], "C9–Rh(s)": [2.27], "O14–Rh(s)": [2.17], "H15–Rh(s)": [1.82]}, "own_bonds_Å": {"C1–C5": 1.52, "C5–O6": 1.39, "C5–C7": 1.5, "C7–C9": 1.43, "C9–C10": 1.5, "C9–O14": 1.36}, "bader_charge_e": -0.57, "bader_charges_e": {"C1": 0.03, "C5": 0.45, "O6": -0.93, "C7": -0.09, "C9": 0.51, "C10": 0.03, "O14": -0.98}, "work_function_eV": {"clean": 5.43, "with_it": 4.65}, "d_band_centre_of_the_bonded_atoms_when_clean_eV": -1.77, "largest_move_of_a_slab_atom_Å": 0.23, "wavenumbers_cm-1": "1100i 99 116 149 163 201 218 224 241 271 309 333 385 443 493 522 571 580 765 796 839 876 920 976 992 1008 1014 1086 1142 1164 1253 1342 1348 1384 1399 1416 1421 1430 2904 2915 2956 2988 3014 3028 3041", "structure_Å": "C1 0.00 0.00 3.13; H2 0.88 0.62 3.35; H3 0.34 -1.01 2.84; H4 -0.62 -0.09 4.04; C5 -0.85 0.60 2.02; O6 -1.92 -0.24 1.70; C7 -1.30 2.02 2.17; H8 -2.28 2.17 2.62; C9 -0.34 3.08 2.27; C10 -0.61 4.33 3.06; H11 -0.06 5.19 2.63; H12 -1.68 4.57 3.08; H13 -0.25 4.19 4.09; O14 0.98 2.80 2.12; H15 1.01 1.64 1.35; Rh(s) 0.06 0.70 0.11; Rh(s) -2.76 0.70 0.01; Rh(s) -1.36 -1.59 0.08; Rh(s) -1.34 3.04 0.23; Rh(s) 1.39 3.11 0.01"}}, "notes": ["In RPBE the reactant lies above the free molecule at this structure, so that method's rates here mean little.", "No barrier was sought between the gas and its adsorbed state."], "run_times": ["a search for a fragment's poses with the learned potential PET-MAD (79 atoms): 267 s on 16 vCPUs (AMD EPYC).", "a search for a step's saddles with the learned potential PET-MAD (79 atoms): 861 s on 16 vCPUs (AMD EPYC).", "rev-vdW-DF2 search for a saddle and its ends in our DFT code, with the learned potential PET-MAD choosing the steps, 2 runs (79 atoms): 370 to 612 s each on 16 vCPUs (AMD EPYC).", "rev-vdW-DF2 relaxation of a slab in our DFT code (64 atoms): 27 s on 16 vCPUs (AMD EPYC).", "rev-vdW-DF2 single point on a slab in our DFT code, with a search for lower electronic states, 3 runs (64 to 79 atoms): 18 to 315 s each on 16 vCPUs (AMD EPYC).", "r²SCAN+rVV10 single point on a slab in our DFT code, with a search for lower electronic states, 2 runs (64 to 79 atoms): 101 to 146 s each on 16 vCPUs (AMD EPYC).", "optB88-vdW single point on a slab in our DFT code, with a search for lower electronic states, 2 runs (64 to 79 atoms): 40 to 56 s each on 16 vCPUs (AMD EPYC).", "RPBE single point on a slab in our DFT code, with a search for lower electronic states, 2 runs (64 to 79 atoms): 29 to 50 s each on 16 vCPUs (AMD EPYC).", "searches for saddles and their ends with a learned potential, and not DFT (79 atoms): 14 s on one shared H100.", "rev-vdW-DF2 force constants of an adsorbate by finite differences in our DFT code, 3 runs (79 atoms): 459 to 502 s each on 16 vCPUs (AMD EPYC)."]}